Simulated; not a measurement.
{"formula": "Mg2SnS4", "space_group": "Pnma", "property": "doping limits", "method": {"name": "r²SCAN supercells of the charged native defects, at one k-point, corrected for their size, and set against HSE06's band edges", "program": "VASP 6.6.1, with our DFT code for the band edges and the permittivity, and pydefect 0.10.1 for the correction", "known_error": "Where two crystals' limits differed by 0.75 eV or more, the one with the lower value had reached the higher measured carrier density in 26 of 26 p-type pairs, mostly against three oxides, and 36 of 47 n-type ones, and in wide gaps the limits can be too hopeful by 0.7 eV or more."}, "notes": ["The limits are from vacancies of Mg, Sn and S; the vacancy of a whole SnS₄ ion; interstitial Mg, Sn and S; the antisites S on Mg, S on Sn, Mg on S, Sn on Mg, Mg on Sn and Sn on S. Net charges are in brackets, with any spin. With its electrons paired, each is taken at its usual charges, or, if it has none, at growing charges of both signs, up to one that is too great for it, and beyond 4 only as far as its ions' full charges lead. Unpaired electrons are tried where one of those states has a level for them. A listed state needn't be the defect's stable one anywhere in the gap, and at a high charge may include carriers that the host traps beside it. No molecular ion was calculated as an interstitial. The supercell has 56 atoms, and its images lie 9.8 Å apart. There, at one mean-value k-point, away from Γ, VASP relaxed 93 defect structures with PBEsol, and then, with r²SCAN, each defect's best at each charge that it held. A relaxation stops, often at its first step in the second functional, once it is predicted to gain under 4 meV more in the first or 8 meV in the second, and that gain is counted. One that runs out of steps may have up to 50 meV left. The size correction (after Kumagai and Oba) uses a static permittivity of 9.5 to 10.8 by axis.", "A limit is the Fermi level at which the first of these native defects costs nothing, and says nothing of whether a dopant dissolves or is shallow.", "The remaining notes are on the crystal's structure and ground state.", "The gap in r²SCAN is typically 20 to 30% too narrow, by our tests."], "values": {"host_band_gap_eV": 3.24, "p_type_limit_above_valence_band_eV": 0.93, "n_type_limit_below_conduction_band_eV": 0.57, "growth_for_these_limits": "the best for each doping"}, "structure": {"cell": {"a": 13.011, "b": 7.541, "c": 6.242}, "sites": [["Mg", "4a", 0, 0, 0], ["Mg", "4c", 0.2306, 0.25, 0.4987], ["Sn", "4c", 0.41, 0.25, 0.9247], ["S", "4c", 0.0752, 0.25, 0.7511], ["S", "4c", 0.4078, 0.25, 0.3036], ["S", "8d", 0.1683, 0.5041, 0.2428]], "relaxed_in": "r²SCAN", "starting_structure": "a calculated one from the Materials Project"}, "ground_state": {"method": "r²SCAN", "program": "our DFT code", "energy_above_hull_meV_per_atom": 10, "magnetic_order": "none"}, "notes_on_the_results": {"notes": ["Aligned by the mean electrostatic potential, HSE06's valence-band top lies 0.42 eV below r²SCAN's, and its conduction-band bottom 0.14 eV above r²SCAN's, whose gap is 2.69 eV with the supercell's settings. These values leave out spin–orbit coupling, which hardly changes the ground state's gap. The chemical potentials are bounded by the crystal's competing phases, calculated in our DFT code with r²SCAN at 0 K. Any lower form of its own formula is ignored. These energies put the crystal 10 meV per atom above its competing phases of other formulas, which is within the functional's error, so it is taken as level with them, which narrows the chemical potentials' range or fixes them.", "p-type limit: 0.93 eV, counted from the valence-band top into the gap. With the Fermi level there, Sn on Mg (2+) costs nothing. This is with chemical potentials, counted from the elements at 0 K, of −3.35 eV for Mg, −1.47 eV for Sn and 0.00 eV for S, in equilibrium with elemental S, solid MgS from the Materials Project and solid SnS₂ from the Materials Project.", "In that growth, with the Fermi level at the valence-band top, the formation energies, in the order in which the donors would pin it, are −1.87 eV for Sn on Mg (2+), −0.83 eV for interstitial Mg (2+), −0.34 eV for Sn on Mg (+, spin 1/2), −1.13 eV for interstitial Sn (4+), −0.40 eV for the S vacancy (2+), −0.53 eV for interstitial Sn (3+, spin 1/2), −0.27 eV for Mg on S (4+), −0.06 eV for the SnS₄ vacancy (4+), 0.18 eV for S on Sn (2+), 0.21 eV for interstitial Sn (2+), 0.38 eV for S on Mg (2+), 0.69 eV for Mg on S (3+, spin 1/2), 1.00 eV for Mg on S (2+), 1.12 eV for S on Sn (+, spin 1/2), 1.17 eV for the S vacancy (+, spin 1/2), 1.58 eV for S on Mg (+, spin 1/2), 1.70 eV for interstitial Mg (+, spin 1/2), 2.28 eV for interstitial Sn (+, spin 1/2) and 2.81 eV for Mg on S (+, spin 1/2). Sn on Mg (2+) has 6 S at 2.58 to 2.61 Å, where Mg had 6 S at 2.55 to 2.66 Å.", "n-type limit: 0.57 eV, counted from the conduction-band bottom into the gap. With the Fermi level there, the Mg vacancy (2−) costs nothing. This is with chemical potentials, counted from the elements at 0 K, of −2.86 eV for Mg, −0.49 eV for Sn and −0.49 eV for S, in equilibrium with solid MgS from the Materials Project, solid SnS₂ from the Materials Project and solid Sn₂S₃ from the Materials Project.", "In that growth, with the Fermi level at the conduction-band bottom, the formation energies, in the order in which the acceptors would pin it, are −1.15 eV for the Mg vacancy (2−), −1.07 eV for Mg on Sn (2−), 0.42 eV for S on Mg (4−), 0.49 eV for the Sn vacancy (4−), 0.59 eV for S on Mg (2−), 0.67 eV for the S vacancy (2−), 1.05 eV for S on Mg (3−, spin 1/2), 1.19 eV for the Sn vacancy (3−, spin 1/2), 1.37 eV for interstitial S (2−), 2.21 eV for Mg on S (3−, spin 1/2), 0.97 eV for the S vacancy (−, spin 1/2), 1.06 eV for the Mg vacancy (−, spin 1/2), 2.20 eV for Mg on S (2−), 2.44 eV for Sn on S (2−), 1.51 eV for Mg on Sn (−, spin 1/2), 2.07 eV for interstitial S (−, spin 1/2) and 2.10 eV for S on Mg (−, spin 1/2). Where a defect costs more at a greater charge, by these energies it never takes that charge with the Fermi level in the gap. For Mg on S (4−) there is only a rough estimate from PBEsol, by which it would pin the Fermi level later. Around the Mg vacancy (2−), its 6 nearest S (at first 2.56 to 2.74 Å away) move by up to 0.2 Å outwards and 0.1 Å inwards.", "HSE06 often falls short in a gap this wide. DD-RSH-CAM, a hybrid whose exact exchange follows the crystal's screening in r²SCAN, puts the band edges 3.9 eV apart, by our DFT code and without spin–orbit coupling. With its edges in place of HSE06's, the same defects would give a p-type limit of 1.29 eV and an n-type limit of 0.86 eV. In our tests on four oxides and nitrides, published n-type limits lay within about 0.2 eV of DD-RSH-CAM's, and three p-type ones between the two hybrids'.", "The SnS₄ vacancy (3+), S on Mg (4+) and S on Mg (3+) are left out, since each doesn't hold that charge here, and takes electrons from the valence band or from distant atoms. Mg on S (−), Sn on S (−) and Sn on S (3−) are left out, since each doesn't hold that charge here, and gives electrons to the conduction band or to distant atoms. Whether a defect holds a charge was tested only in PBEsol or r²SCAN, so a state that is left out might be held with the Fermi level between r²SCAN's band edge and HSE06's. A hole or an electron in a wide orbital that is made of a band's own states is taken to move with that band's edge from r²SCAN to HSE06. The formation energies above include that change, which is 0.42 eV for Mg on Sn (−, spin 1/2)."]}, "run_times": {"this_property": ["Our DFT code, r²SCAN single point (28 atoms, 18 k-points): 11 s on 4 vCPUs (AMD EPYC).", "Our DFT code, HSE06 single point (28 atoms, 18 k-points): 98 s on 32 vCPUs (Intel Xeon).", "Our DFT code, r²SCAN single point with band energies (28 atoms, 32 k-points, bands at 4 k-points): 16 s on 4 vCPUs (AMD EPYC).", "Our DFT code, r²SCAN DFPT Γ-point phonons, permittivity and Born charges with their ground state (28 atoms, 24 k-points, further k-points of its own for the field's response): 2.8 min on 16 vCPUs (AMD EPYC).", "pydefect, finite-size charge corrections, 129 runs: 2 to 4 s each on 4 vCPUs, summing to 4.4 min.", "Our DFT code, r²SCAN DFPT permittivity and Born charges with their ground state (28 atoms, 24 k-points, further k-points of its own for the field's response): 74 s on 16 vCPUs (AMD EPYC).", "Our DFT code, RPA@r²SCAN dielectric matrix at one q-point with its ground state (28 atoms, 2 k-points, 2,555 empty bands, 100 eV screening cutoff): 3.7 min on 16 vCPUs (Intel Xeon).", "Our DFT code, DD-RSH-CAM single point (28 atoms, 18 k-points): 2.1 min on 32 vCPUs (Intel Xeon).", "Its runs, timed or not, include those on the perfect crystal, and any on an element, but not those behind its hull of competing phases."]}}